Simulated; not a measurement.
{"formula": "BaPt5", "space_group": "P6/mmm", "property": "barrier to an atom's migration", "of": {"atom": "Pt", "mechanism": "interstitial", "path": "the easiest"}, "method": {"name": "r²SCAN in a supercell, on paths from nudged elastic bands in the learned potential PET-MAD", "program": "The DFT code, with UPET 0.3.1 and ASE 3.30 for the paths", "known_error": ""}, "notes": ["The barrier is the least energy, above the lowest form of one isolated interstitial, at which the hops that were found join into an endless path. The energy to make the interstitial, its binding to other defects, and zero-point motion are left out.", "The supercell has 54 atoms and repeats every 9.7 Å, with the crystal's lattice held. The interstitial is neutral, since the crystal is a metal.", "The potential's own figures, the hops' lengths, the neighbours at the saddle and the size corrections come from structures that the learned potential PET-MAD relaxed and DFT didn't. The potential was trained on r²SCAN.", "Each energy has its own size correction, for the strain between the defect and its periodic copies, which the potential finds in a cell of 324 atoms.", "The search follows a limited number of forms and hops, and can miss a lower path.", "Fixed settings of the search for hops, unless a run says otherwise: BFGS relaxes the defect's forms to 0.015 eV/Å or for 150 steps, whichever comes first. Each hop is first relaxed halfway along, in up to 5 of the roomiest ways past the atoms in between. Only hops that may bear on a barrier, and a few more, get a band, by one of those ways. Another way gets one only if its middle lies below that band's top, so a lower way can be missed. A band starts with 5 to 9 images between its ends, and has springs of 1 eV/Å² and the improved tangent. FIRE moves it to 0.3 eV/Å or for 25 steps, and then, with its top image climbing and looser limits for the others, to 0.04 eV/Å or for 80 steps. A band that passes a resting place is split there. A top image that hasn't settled is then moved on its own, by BFGS. A hop is given up if its ends relax to other places, if over 0.12 eV/Å is left on its top image, or if an atom jumps over 2.2 Å between images. In a larger cell BFGS relaxes each form and saddle to 0.01 eV/Å or for 110 steps, with a saddle kept from moving along its unstable mode, or along its band if none is found. It counts as lost there if its fastest atom's distance to one of its 4 nearest neighbours changes by over 0.3 Å. Any band still running 120 minutes into the search is stopped, and so is any relaxation at 180 minutes.", "Fixed settings of the denser bands in PET-MAD: up to 12 hops that still have no saddle, and may decide the easiest path or the barrier that was asked for, get such bands from two starts, and keep the lower. Those have 7 to 35 images between their ends, whatever number the run has set, and springs of 5 eV/Å². FIRE moves them whole for up to 250 steps, and only then do their top images climb, by BFGS. They are given up 220 minutes into the search, and in this potential the search's other two limits on time are 180 minutes longer than usual.", "Fixed settings of DFT's correction of a hop: it takes up to 10 quasi-Newton steps, which start from the potential's force constants and move no atom over 0.2 Å. They end once the next is predicted to change the energy by under 0.02 eV, or 0.06 after the last that is allowed, and that change is added. A saddle whose first forces reach 0.15 eV/Å (rms) is also tested by a step off it, if any step is left.", "The values leave out spin–orbit coupling."], "caution": "Some of these results are doubtful; see the notes after them.", "structure": {"cell": {"a": 5.572, "c": 4.323}, "sites": [["Ba", "1a", 0, 0, 0], ["Pt", "2c", "1/3", "2/3", 0], ["Pt", "3g", 0.5, 0, 0.5]], "relaxed_in": "r²SCAN", "starting_structure": "a calculated one from the Materials Project"}, "values": {"barrier_eV": 1.57, "path_crosses_the_crystal": "in the ab plane", "hops_calculated_in_DFT": [{"between": "two like interstitial sites", "atoms_move_by_Å": [2.79, 2.78], "saddle_above_the_lowest_form_eV": 1.57}], "neighbours_of_the_atom_that_moves_farthest": {"at_the_limiting_saddle": "7 Pt at 2.53 to 2.88 Å and 2 Ba at 2.94 Å", "nearest_other_atom_there": "Pt at 3.74 Å", "nearest_Pt_when_it_is_on_its_lattice_site": "8 at 2.69 to 2.79 Å"}, "size_correction_in_the_barrier_eV": 0.06, "by_the_learned_potential_alone": {"barrier_eV": 1.23, "energies_along_the_limiting_hop_without_size_correction_eV": [0.0, 0.48, 1.02, 1.17, 1.0, 0.46, 0.0], "limiting_hop_bows_by_Å": 0.0}}, "ground_state": {"method": "r²SCAN", "program": "dft", "energy_above_hull_meV_per_atom": 0, "magnetic_order": "none"}, "notes_on_the_results": {"notes": ["As the potential relaxes it, without DFT, the interstitial is at (0.00, 0.00, 0.50), with 6 Pt at 2.74 Å and 2 Ba at 2.80 Å.", "For the interstitial and the saddle, DFT's energy is that of a structure which the potential relaxed and DFT didn't, since DFT's forces on it were already small.", "On the potential's interstitial and saddle, r²SCAN found forces of 0.06 eV/Å (rms), for which the change from relaxing, under 0.02 eV, was only estimated.", "Of 6 candidate hops, the potential has a finished band for 5. The search dropped 1 of the 6 beforehand, for lying over about 5 eV halfway or for sliding to another resting place. With no correction for the cell's size, it has the limiting hop's top at 1.17 eV. The lowest hops that this calculation left to the potential are one in which 2 atoms move together, by 3.87 and 3.86 Å, with its top at 2.75 eV; one of 4.32 Å along c, at 2.76 eV; one in which 2 atoms move together, by 3.89 and 3.86 Å, at 2.77 eV.", "Joining hops into one network in all three directions takes 2.66 eV without a size correction, by a calculation that rests partly on structures which only the potential relaxed.", "In the supercell the potential has 1.17 eV for the saddle that limits its own easiest path, and on the same structures, with no atom moved, a second potential, PET-OMat, has 1.60 eV."]}, "run_times": {"this_property": ["The learned potential PET-MAD, relaxations and nudged elastic bands for an interstitial's hops, then single points of the smaller cell in PET-OMat (55 atoms, at least 5 paths, minima and saddles relaxed again with 325 atoms): 54 min on 16 vCPUs (AMD EPYC).", "The learned potential PET-MAD, finite-difference Hessian to precondition DFT's steps, 2 runs (55 atoms): 41 to 43 s each on 4 vCPUs (AMD EPYC).", "r²SCAN single point, 2 runs (55 atoms, 100 k-points): 62 s to 1.9 min each on 16 vCPUs (AMD EPYC).", "Together these used 15 vCPU-hours."]}}